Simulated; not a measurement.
{"formula": "Na2PdSe2", "space_group": "Cmc2_1", "property": "band gap", "method": {"name": "HSE06, without phonons or spin–orbit coupling, but for the values that name the coupling", "program": "dft", "known_error": "In our tests on nine compounds of Pd, Pt or Ir without moments, none an oxide, fluoride or chloride, HSE06 missed the measured gap by 0.3 eV on average, either way."}, "notes": ["HSE06's band edges were sought on its k-mesh, at points where the ground state's bands lie at or near their edges, and where its own levels pointed to a narrower gap. So a place that symmetry doesn't fix is usually taken from those bands, and is only rough.", "Coordinates of k are in the reciprocal axes of the conventional cell."], "values": {"band_gap_eV": 1.55, "gap_type": "indirect", "valence_top_at": "zone-boundary point k = (0, 1, 0)", "conduction_bottom_at": "near k = (0.25, 0.2, 0.03)", "least_direct_gap_eV": 2.1, "least_direct_gap_at": "near k = (0.2, 0.57, 0)", "band_gap_with_spin_orbit_eV": 1.54}, "structure": {"cell": {"a": 3.711, "b": 10.707, "c": 11.319}, "sites": [["Na", "4a", 0, 0.0634, 0], ["Na", "4a", 0, 0.3242, 0.2205], ["Pd", "4a", 0, 0.3648, 0.8788], ["Se", "4a", 0, 0.0468, 0.2592], ["Se", "4a", 0, 0.2225, 0.4998]], "relaxed_in": "r²SCAN", "starting_structure": "a calculated one from the Materials Project"}, "ground_state": {"method": "r²SCAN", "program": "dft", "energy_above_hull_meV_per_atom": 0, "band_gap_eV": 0.91, "magnetic_order": "none"}, "notes_on_the_results": {"notes": ["The gap with spin–orbit coupling is HSE06's, less the 0.01 eV that the coupling takes from the gap in r²SCAN on this structure.", "The remaining notes are on the crystal's structure and ground state.", "An estimate puts this formula's other structure higher. It rests on a stored DFT result in the DFT code's r²SCAN+rVV10, shifted by a fit to the scale of the DFT code's r²SCAN. Only the shift depends on a structure that a learned potential relaxed."]}, "run_times": {"this_property": ["HSE06 single point with band energies (10 atoms, 96 k-points, bands at 3 k-points): 59 s on 16 vCPUs (AMD EPYC).", "r²SCAN+SOC single point with band energies (10 atoms, 48 k-points, with a search for the band edges over many further k-points): 31 s on 16 vCPUs (AMD EPYC).", "Together these used 24 vCPU-minutes.", "Of these, the runs added for a study of the band edges with spin–orbit coupling (methods run: r²SCAN+SOC) used 8.3 vCPU-minutes.", "A calculation may also rest on runs that weren't added for it."]}}